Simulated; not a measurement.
{"formula": "Li3Ce2PuS6", "space_group": "C2/m", "property": "relaxed structure and formation energy", "method": {"name": "r²SCAN", "program": "dft", "known_error": "On compounds of Pa to Cm in our tests, with or without rVV10, it missed over 50 measured formation enthalpies by 0.07 to 0.08 eV per atom and 147 volumes by 2.2% on average."}, "notes": ["A learned potential took the relaxation's first steps, and DFT finished it. No distortion of lower symmetry was looked for, except any that an order of spins or orbitals brings, so the crystal may be unstable against one.", "The values with spin–orbit coupling rest on a further run, with no atom moved and the spins started along c. All the others leave it out. With Pa to Cm we haven't tested the coupling's effect on the formation energy against measurement, and it can differ much between functionals and between programs.", "The hull is built from a list of measured and predicted phases of these elements, in the same method. Most of those were relaxed by a learned potential and then loosely by DFT, which in a few left the potential's cell as it was.", "In our tests the cohesive energies of Th to Cm missed by up to 1 eV per atom.", "The density takes Pu's mass number as 244.", "A label such as Li1 counts that element's sites, in the structure's order.", "The formation energy is relative to bcc Li, fcc Ce, distorted δ-Pu (not its usual form, antiferromagnetic in r²SCAN, unlike the real metal) and orthorhombic S₈.", "Our list of phases has no other structure of this formula, so none was compared.", "r²SCAN leaves the 4f electron of trivalent Ce at the Fermi level, which can make an insulator a metal. A partly filled 4f shell has several states in r²SCAN, and a calculation can end in one that is up to 0.1 eV per atom above the lowest.", "A partly filled 5f shell has several states in r²SCAN, and a calculation can end in one that is up to 0.1 eV per atom above the lowest, with another gap and another ranking of the magnetic orders.", "The moments on plutonium are the spins alone, without the orbital moment, which opposes the spin and is usually as large or larger. The real moments on plutonium, and their order, may be quite different, or they may vanish. With five 5f electrons plutonium's real moment is about 1 μB at most, and with six it is zero, so a larger spin here doesn't mean a larger real moment.", "Plutonium has no stable isotope, so this crystal is radioactive.", "r²SCAN can choose the wrong magnetic order, or give one to a crystal that really has none.", "The moment on Ce is the spin alone, without the orbital moment, which opposes the spin and is usually larger."], "caution": "Some of these results are doubtful; see the notes after them.", "structure": {"cell": {"a": 7.042, "b": 12.265, "c": 6.611, "beta": 110.69}, "sites": [["Li", "2a", 0, 0, 0], ["Li", "4g", 0, 0.3417, 0], ["Ce", "4h", 0, 0.1673, 0.5], ["Pu", "2d", 0, 0.5, 0.5], ["S", "4i", 0.2553, 0, 0.7538], ["S", "8j", 0.2522, 0.1641, 0.2455]], "relaxed_in": "r²SCAN", "before_relaxation": {"source": "a calculated one from the Alexandria database", "left_out_as_compressed": true, "compared_with": "the relaxed cell, which is over 3% larger"}}, "values": {"formation_energy_eV_per_atom": -2.004, "energy_above_hull_meV_per_atom": 30, "cohesive_energy_eV_per_atom": 4.81, "band_gap_eV": 0.32, "gap_is_direct": false, "least_direct_gap_eV": 0.34, "density_g_per_cm3": 4.58, "volume_Å3_per_atom": 22.26, "magnetic_order": "ferromagnetic", "kind_of_order_is_decided_in_this_method": false, "net_moment_μB_per_formula_unit": 7.0, "formation_energy_with_spin_orbit_eV_per_atom": -1.997, "band_gap_with_spin_orbit_eV": 0.38, "dimensions_of_bonding": 3, "is_polar": false, "nearest_neighbours_Å": {"Li–S": 2.72, "Pu–S": 2.8, "Ce–S": 2.84}, "neighbours": {"Li1": "6 S (4 at 2.79 and 2 at 2.82 Å) [LiS₆ octahedron, angles 86 to 94°]", "Li2": "6 S (2 at 2.72, 2 at 2.77 and 2 at 2.92 Å) [LiS₆ octahedron, angles 83 to 94°]", "Ce": "6 S (2 at 2.84 and 4 at 2.85 Å) [CeS₆ octahedron, angles 87 to 93°]", "Pu": "6 S at 2.80 Å [PuS₆ octahedron]", "S1": "3 Li (2 at 2.72 and 1 at 2.82 Å), 1 Pu at 2.80 Å and 2 Ce at 2.85 Å", "S2": "3 Li (1 at 2.77, 1 at 2.79 and 1 at 2.92 Å), 1 Pu at 2.80 Å and 2 Ce at 2.84 and 2.85 Å"}, "shortest_distances_of_other_pairs_Å": {"Li–Pu": 3.83, "Li–Li": 3.88, "Li–Ce": 3.89}, "lowest_mixture_of_other_formulas": [{"formula": "LiCeS2", "space_group": "Pnma", "share_of_atoms": 0.667, "formation_energy_eV_per_atom": -2.09, "structure_is_by_analogy": true}, {"formula": "Pu2S3", "space_group": "Pnma", "share_of_atoms": 0.208, "formation_energy_eV_per_atom": -2.167, "structure_is_by_analogy": true}, {"formula": "Li2S", "space_group": "Fm-3m", "share_of_atoms": 0.125, "formation_energy_eV_per_atom": -1.511, "structure_is_from": "the Materials Project"}], "energy_above_that_mixture_meV_per_atom": 30}, "notes_on_the_results": {"notes": ["Through its 6 S, each Li shares edges with 6 Li, 4 Ce and 2 Pu, and corners with 4 Ce and 2 Pu. Through its 6 S, Ce shares edges with 6 Li, 3 Ce and 3 Pu, and corners with 6 Li. Through its 6 S, Pu shares edges with 6 Li and 6 Ce, and corners with 6 Li.", "The magnetic order is undecided, since the states that were compared may fill their orbitals differently.", "The band gap is indirect, from the zone-boundary point k = (0, 0, 0.5) to a point near k = (0.34, 0.01, −0.52). Both edges of the gap belong to the majority spin. The least direct gap within one spin lies at a point near k = (0.25, 0, 0.42). r²SCAN puts the filled 5f levels of plutonium too high and the empty ones too low, so the real gap may be much wider than r²SCAN's. Here k is in the reciprocal axes of the conventional cell.", "Spin–orbit coupling changes the gap by at most a third, and on average narrows the direct gaps by under a third of the least one, so the bands are taken not to be inverted by it."]}, "run_times": {"relaxation_and_ground_state": ["The learned potential PET-OMat, first guess at the structure, which DFT may not use (12 atoms): 6 s on 4 vCPUs (AMD EPYC).", "r²SCAN single point, 7 runs (12 atoms, spin-polarised): from 83 s (48 k-points, light settings) to 5.2 min (36 k-points) on 4 vCPUs (Intel Xeon), summing to 19 min.", "r²SCAN single point, 12 runs (spin-polarised): from 37 s (24 atoms, 24 k-points, light settings) to 20 min (24 atoms, 90 k-points) on 16 vCPUs, summing to 42 min.", "r²SCAN relaxation, 4 runs (spin-polarised): from 1.8 min (12 atoms, 80 k-points, 6 steps) to 14 min (24 atoms, 90 k-points, 5 steps) on 16 vCPUs (Intel Xeon), summing to 21 min.", "r²SCAN relaxation (24 atoms, 90 k-points, spin-polarised, 5 steps): 26 min on 32 vCPUs (Intel Xeon).", "r²SCAN single point with band energies, 3 runs (12 atoms, spin-polarised): from 32 s (48 k-points, bands at 20 k-points) to 83 s (135 k-points, bands at 154 k-points) on 16 vCPUs (Intel Xeon), summing to 3.2 min.", "r²SCAN+SOC single point with band energies, 2 runs (12 atoms, 48 k-points): 4.6 min (bands at 20 k-points) and 11 min (with a search for the band edges over many further k-points) on 16 vCPUs (Intel Xeon).", "Together these used 37 vCPU-hours."]}}